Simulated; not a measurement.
{"formula": "La3SiBr3", "space_group": "I4_132", "property": "plasma frequency and Fermi velocity", "method": {"name": "r²SCAN+rVV10", "program": "The DFT code and BoltzTraP2 26.3.1", "known_error": "In our tests on 28 metals, its plasma frequencies missed the measured ones by 13% in the median and were mostly too high, most of all in the magnets Fe and FeSn, at 1.7 and 2.6 times the measured."}, "notes": ["BoltzTraP2 interpolated the bands from 35 irreducible k-points. The sums over the Fermi surface are at 300 K, without spin–orbit coupling. The plasma frequency is Drude's, unscreened. All electrons are taken to have one mean free path λ, which isn't calculated. Correlations that make electrons heavier are left out."], "values": {"plasma_frequency_eV": 1.65, "rms_fermi_velocity_1e5_m_per_s": 2.94, "resistivity_times_mean_free_path_1e-16_ohm_m2": 57.0}, "structure": {"cell": {"a": 12.17}, "sites": [["La", "24g", 0.125, 0.1163, 0.3663], ["Si", "8a", 0.125, 0.125, 0.125], ["Br", "24h", 0.125, 0.3821, 0.8679]], "relaxed_in": "r²SCAN+rVV10", "starting_structure": "a measured one from the Crystallography Open Database"}, "ground_state": {"method": "r²SCAN+rVV10", "program": "dft", "energy_above_hull_meV_per_atom": 0, "magnetic_order": "none"}, "notes_on_the_results": {"notes": ["On their own k-mesh, these sums have 0.39 states per eV and atom at the Fermi level."]}, "run_times": {"this_property": ["r²SCAN+rVV10 single point with band energies, 5 runs (28 atoms, 4×4×4 k-mesh): from 23 s (bands at 10 k-points) to 5.4 min (bands at 320 k-points) on 16 vCPUs (AMD EPYC), summing to 13 min.", "BoltzTraP2, band interpolation and Boltzmann transport, 3 runs (28 atoms, 8 bands): from 3 s (10 irreducible k-points) to 3 s (35 irreducible k-points) on 4 vCPUs (AMD EPYC), summing to 9 s.", "Together these used 3.4 vCPU-hours."]}}